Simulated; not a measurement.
{"formula": "BaZrN2", "space_group": "P4/nmm", "property": "point defect", "of": {"defect": "La on Ba's site"}, "method": {"name": "HSE06 supercell at one k-point, with the atoms held where r²SCAN left them after a search in PBEsol, and corrected for its size", "program": "VASP 6.6.1, with our DFT code for the band gap and the permittivities, and pydefect 0.10.1 for the correction", "known_error": "Twenty donors' levels were 0.13 eV from measured ones on average, but the eight deeper than 0.1 eV were 0.3 off and the worst 1.2."}, "notes": ["Charges from +1 to −1 were calculated, in a supercell of 64 atoms whose images lie 11.8 Å apart. There, at one mean-value k-point, away from Γ, VASP relaxed eight defect structures with PBEsol, and then, with r²SCAN, the best at each charge that the defect held. A relaxation stops, often at its first step in the second functional, once it is predicted to gain under 4 meV more in the first or 8 meV in the second, and that gain is counted. One that runs out of steps may have up to 50 meV left. The size correction (after Kumagai and Oba) uses a static permittivity of 22 to 34 by axis.", "Only the nearest neighbours are listed, so longer bonds may be left out.", "A shallow level's depth isn't the hybrid's own, since the model takes its mass and permittivity from the study in r²SCAN.", "The remaining notes are on the crystal's structure and ground state.", "The gap in r²SCAN is typically 20 to 30% too narrow, by our tests."], "caution": "Some of these results are doubtful; see the notes after them.", "values": {"host_band_gap_eV": 2.07, "stable_charges": [1, 0], "transition_levels": [{"charges": "+1/0", "above_valence_band_eV": 2.07, "below_conduction_band_eV": 0.0, "kind": "shallow donor"}]}, "structure": {"origin_choice": 2, "cell": {"a": 4.17, "c": 8.404}, "sites": [["Ba", "2c", 0.25, 0.25, 0.3481], ["Zr", "2c", 0.25, 0.25, 0.9124], ["N", "2a", 0.75, 0.25, 0], ["N", "2c", 0.25, 0.25, 0.6755]], "relaxed_in": "r²SCAN", "starting_structure": "a calculated one from the Materials Project"}, "ground_state": {"method": "r²SCAN", "program": "our DFT code", "energy_above_hull_meV_per_atom": 0, "magnetic_order": "none"}, "notes_on_the_results": {"notes": ["VASP then ran HSE06 on two of the defect's structures and on the perfect cell, with the atoms held. Those are the states that were stable in r²SCAN or might become so, and the hybrid hasn't tested any other charge. The valence-band top is the perfect cell's highest level, moved by r²SCAN's step from its k-point to the true top, and the gap of 2.1 eV is HSE06's by our DFT code.", "As the Fermi level rises through the gap, the defect's charge goes from +1 to 0. (+1/0) is shallow: no deeper state of its electron was found, and a hydrogen-like model with a calculated band mass of 0.33 free-electron masses binds it by under 0.01 eV. No negative state was found to be stable in the gap.", "Counting from the valence-band top, the study from r²SCAN's energies, in the same gap, has (+1/0) shallow, under 0.01 eV from the conduction-band bottom by a hydrogen-like model.", "At a charge of +1, it has 5 N at 2.48 to 2.73 Å, where Ba had 5 N at 2.75 to 2.96 Å.", "In HSE06 some of the charge is in a band at a charge of 0, so that state is left out.", "Where La has a partly filled d or f shell, its levels are less sure, since its structures and spins are r²SCAN's, and a hybrid too can misplace such a shell. At a charge of −1 the extra electrons spread widely from each of the search's usual starting structures that settled in PBEsol, whose conduction band lies too low. So four distorted starting structures were relaxed again at a k-point where that band lies 0.87 eV higher. None gave a settled structure with those electrons localised in the gap. A DX centre isn't ruled out.", "These further numbers aren't settled. A state at a charge of 0 isn't counted, since some of the charge is in a band. If it is counted, then by HSE06's own states, at +1 and 0, (+1/0) lies 0.27 eV inside the conduction band. The energy of so spread an electron depends on the cell. At its one k-point, the perfect crystal's lowest empty level lies 0.47 eV above the conduction-band bottom, and the electron gains up to 0.11 eV by exchange with itself.", "The remaining notes are on the crystal's structure and ground state.", "Learned potentials relaxed some other structures of this formula and put them higher, and DFT didn't calculate them, so one may still be lower."]}, "run_times": {"this_property": ["Our DFT code, r²SCAN single point (8 atoms, 64 k-points): 3 s on 4 vCPUs (Intel Xeon 6975P-C).", "Our DFT code, HSE06 single point with band energies (8 atoms, 128 k-points, bands at 1 k-point): 24 s on 16 vCPUs (AMD EPYC).", "Our DFT code, r²SCAN single point with band energies (8 atoms, 128 k-points, bands at 4 k-points): 4 s on 4 vCPUs (Intel Xeon 6975P-C).", "Our DFT code, r²SCAN DFPT Γ-point phonons, permittivity and Born charges with their ground state (8 atoms, 144 k-points, further k-points of its own for the field's response): 68 s on 4 vCPUs (Intel Xeon 6975P-C).", "pydefect, finite-size charge corrections, 8 runs: 2 to 4 s each on 4 vCPUs, summing to 18 s.", "Its runs, timed or not, include those on the perfect crystal, and the semilocal search for the defect's structures."]}}